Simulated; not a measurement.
{"formula": "CuSO3", "space_group": "C2/m", "property": "orbital make-up of the electronic states", "method": {"name": "r²SCAN+rVV10, with Löwdin's projections of the states", "program": "our DFT code", "known_error": "In our tests on 61 crystals, our DFT code and VASP agreed within 0.05 eV on a centre and 1 point on a share nine times in ten, but another choice of orbitals often changes a share by 10 to 60% of itself, and typically moves a centre by 0.1 eV, or by 0.3 for an early metal's d and 0.7 for a metal's p."}, "notes": ["Our DFT code projects the states on free atoms' orbitals, made orthogonal by Löwdin's method, and our own script averages over energy, so counts and shares are approximate.", "A shell's centre is the mean energy of the middle 80% of its filled states, over all its element's atoms, and its marks are the means around their 10% and 90% points. Its count includes its share of the bonds, so a formally empty shell has one too.", "What a shell has below the lowest energy that is counted, as in the 2s bands of N, O and F, is left out, so its count can be short.", "Energies are from the valence-band top, and states are counted down to −12 eV. A shell may have gaps between its marks, so its centre is a mean and needn't be a level. Weight in a distant band can pull a mark far out, and the centre too.", "The shares of the highest filled and the lowest empty state are means over any states that are degenerate with them. Those within 0.3 eV can differ, since a flatter band nearby can outweigh that state.", "The rest of the states lies in shells that aren't named, such as most elements' outer s, or in no orbital, as between the atoms. Most metals' empty p shells aren't projected on, so their neighbours' counts and shares take in part of that weight.", "The remaining notes are on the crystal's structure and ground state.", "r²SCAN binds monovalent Cu in oxides too weakly against divalent Cu and the metal, by about 0.1 eV for each Cu atom in our test against measurement. So it makes Cu₂O unstable against CuO and Cu, though the real one is stable.", "Without a U, the gap in r²SCAN+rVV10 of a compound with moments on an open d shell can be several times too narrow.", "r²SCAN+rVV10 can choose the wrong magnetic order, or give one to a crystal that really has none."], "caution": "The crystal's structure or ground state is in some doubt; see the notes after the results.", "values": {"filled_shells": {"Cu 3d": {"electrons_per_atom": 9.3, "centre_eV": -2.43, "lower_mark_eV": -4.8, "upper_mark_eV": -1.3}, "S 3p": {"electrons_per_atom": 2.1, "centre_eV": -5.81, "lower_mark_eV": -8.1, "upper_mark_eV": -1.3}, "O 2p": {"electrons_per_atom": 4.9, "centre_eV": -4.46, "lower_mark_eV": -8.5, "upper_mark_eV": -1.4}}, "shares_within_0.3_eV_of_the_valence_band_top_percent": {"O 2p": 50, "Cu 3d": 24, "S 3p": 13, "the rest": 13}, "shares_within_0.3_eV_of_the_conduction_band_bottom_percent": {"Cu 3d": 55, "O 2p": 30, "S 3p": 6, "the rest": 9}, "shares_of_the_highest_filled_state_percent": {"O 2p": 50, "S 3p": 16, "Cu 3d": 16, "the rest": 18}, "shares_of_the_lowest_empty_state_percent": {"Cu 3d": 54, "O 2p": 28, "S 3p": 6, "the rest": 11}}, "structure": {"cell": {"a": 6.295, "b": 6.989, "c": 6.682, "beta": 116.52}, "sites": [["Cu", "4e", 0.25, 0.25, 0], ["S", "4i", 0.1776, 0, 0.3293], ["O", "4i", 0.2676, 0, 0.1384], ["O", "8j", 0.0236, 0.1781, 0.2715]], "relaxed_in": "r²SCAN+rVV10", "starting_structure": "a calculated one from the Alexandria database"}, "ground_state": {"method": "r²SCAN+rVV10", "program": "our DFT code", "energy_above_hull_meV_per_atom": 148, "magnetic_order": "antiferromagnetic"}, "notes_on_the_results": {"notes": ["The remaining notes are on the crystal's structure and ground state.", "Another structure of this formula, one built by analogy in space group Pnma, lies 21 meV per atom below the crystal."]}, "run_times": {"this_property": ["Our DFT code, r²SCAN+rVV10 single point with density of states (20 atoms, 100 k-points, 800-point k-mesh for the density of states, spin-polarised): 46 s on 16 vCPUs (AMD EPYC)."]}}